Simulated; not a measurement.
{"formula": "AgScSe2", "space_group": "P2_12_12_1", "property": "band gap's change with temperature", "method": {"name": "the non-adiabatic theory of Allen, Heine and Cardona, with r²SCAN's electrons and harmonic phonons from displaced atoms in a supercell, and a learned potential's thermal expansion", "program": "VASP 6.6.1, with our DFT code for the Born charges, the electronic permittivity and the expansion's effect on the gap; UPET 0.3.1 for the learned potentials; phonopy 4.13.0 to test the phonons; and our own scripts for the force constants, the longest polar waves, Fröhlich's estimate and the expansion", "known_error": "In our tests on tetrahedral group IV, III–V and II–VI semiconductors, 12 slopes near 300 K were typically 12% off measurement, mostly too gentle, and 15 zero-point shifts 40% off (most against the values in Miglio et al., arXiv:2011.12765), mostly too large in size, but other crystals may err far more: in LiH the method missed nearly all of the gap's measured fall from 0 to 300 K."}, "notes": ["Each shift, and each change of the cell, is from the static crystal, whose atoms are at rest. A band edge's shift is positive upward in energy. The edges' wave vectors are the ground state's, and a real or warm crystal may order its valleys otherwise. Excitons, spin–orbit coupling and the phonons' anharmonicity are left out.", "The thermal expansion is by the quasi-harmonic approximation to first order, in the learned potential PET-OMAD, on a structure that the potential relaxed and DFT didn't. Its strains are put on the cell that is given, and DFT gives their effect on the gap.", "Such potentials' expansions are typically 10 to 20% off measurement, and sometimes far more, and they often err on which axis expands more.", "The phonons were calculated in one supercell, of 96 atoms and with one wave vector for its electrons, and interpolated to a mesh of 18×12×6, with a correction for longer polar waves.", "A broadening of the levels by 20 meV leaves the polar phonons' part of the slope unsure by about 20%, and usually too steep.", "The interpolation has the atoms' dipoles but not their quadrupoles, which overstates the piezoelectric coupling to sound, and can steepen the gap's fall by a few hundredths of a meV/K.", "The real gap of some compounds of Ag widens with warming. If this is such a crystal, even the slope's sign may be wrong. After our tests, and with our DFT code, this method gave PbTe +0.03 meV/K in all and −0.08 at a fixed lattice, against a measured +0.3 to +0.5 (quoted in arXiv:1809.02643).", "Fröhlich's binding, αħω, is what the field of the polar phonons alone would give a carrier at its band edge, and is only for comparison. Its mass is the square of the mean of √m over directions and over the edge's bands, a polar phonon's energy from the edge.", "The gap at 300 K is the ground state's gap plus the shift, so it has that gap's error.", "The remaining notes are on the crystal's structure and ground state.", "A real form can lie above another if it is made at high pressure or temperature. DFT can also misrank two forms, as r²SCAN puts rutile above anatase, and hcp Co above bcc.", "r²SCAN puts Cu's and Ag's filled d levels too high, so such a compound's gap is typically 0.6 to 1.1 eV too narrow, and can close."], "caution": "Some of these results are doubtful; see the notes after them.", "structure": {"cell": {"a": 3.988, "b": 6.775, "c": 13.224}, "sites": [["Ag", "4a", 0.0245, 0.2133, 0.3811], ["Sc", "4a", 0.2254, 0.7196, 0.3698], ["Se", "4a", 0.224, 0.5765, 0.7252], ["Se", "4a", 0.2303, 0.9709, 0.531]], "relaxed_in": "r²SCAN", "starting_structure": "a calculated one from the Materials Project"}, "values": {"slope_at_300_K_meV_per_K": -0.2, "zero_point_shift_meV": -70, "shift_at_300_K_meV": -104, "change_from_0_to_300_K_meV": -34, "band_gap_at_300_K_in_r²SCAN_eV": 0.98, "by_vibrations_at_a_fixed_lattice": {"slope_at_300_K_meV_per_K": -0.28, "zero_point_shift_meV": -77, "shift_at_300_K_meV": -132}, "by_thermal_expansion": {"slope_at_300_K_meV_per_K": 0.08, "zero_point_shift_meV": 7, "shift_at_300_K_meV": 28}, "valence_edge_at_a_fixed_lattice": {"at": "Γ", "slope_at_300_K_meV_per_K": 0.12, "zero_point_shift_meV": 30, "shift_at_300_K_meV": 54}, "conduction_edge_at_a_fixed_lattice": {"at": "Γ", "slope_at_300_K_meV_per_K": -0.17, "zero_point_shift_meV": -48, "shift_at_300_K_meV": -78}, "frohlich_coupling": {"hole": 0.99, "electron": 1.6}, "frohlich_binding_meV": {"hole": 30, "electron": 47}, "frohlich_mass_m_e": {"hole": 0.65, "electron": 1.7}, "mean_electronic_permittivity": 9.6, "mean_static_permittivity": 21.2, "mean_polar_phonon_meV": 30, "mean_phonon_meV": 16, "rms_displacement_along_one_axis_pm": {"Sc": {"0 K": 5.0, "300 K": 10.6}, "Se": {"0 K": 4.4, "300 K": 10.5}, "Ag": {"0 K": 5.7, "300 K": 19.0}}, "volume_change_in_a_learned_potential_percent": {"0 K": 0.58, "300 K": 2.06}, "axes_change_at_300_K_in_a_learned_potential_percent": {"a": 0.17, "b": 0.53, "c": 1.35}}, "ground_state": {"method": "r²SCAN", "program": "our DFT code", "energy_above_hull_meV_per_atom": 18, "band_gap_eV": 1.08, "magnetic_order": "none"}, "notes_on_the_results": {"notes": ["A second learned potential, PET-OMat, gives its own expansion, likewise of a structure that it relaxed, which moves the gap by +9 meV at 0 K and +36 meV at 300 K, with a slope of +0.110 meV/K.", "Halving that mesh moves the shifts at 0 and 300 K by 12 and 1 meV, and the slope by 0.06 meV/K.", "Ag moves so far that anharmonicity, which is left out, probably matters at 300 K.", "In a first supercell, of 64 atoms, a phonon branch came out imaginary or nearly so between the calculated wave vectors, so the run was repeated in one of 96 atoms, whose result this is.", "In the first supercell the gap's shifts at a fixed lattice, at 0 and 300 K, were −77 and −134 meV, with a slope of −0.289 meV/K, and may be far off.", "In VASP's runs for the vibrations, the gap between the wave vectors of the ground state's edges is 1.08 eV before any shift.", "The remaining notes are on the crystal's structure and ground state.", "Another structure of this formula, one from the Materials Project in space group P-3m1, lies 18 meV per atom below the crystal."]}, "run_times": {"this_property": ["Our DFT code, r²SCAN single point, 8 runs (16 atoms): from 19 s (64 k-points) to 39 s (112 k-points) on 4 vCPUs (AMD EPYC), summing to 4.4 min.", "Our DFT code, r²SCAN DFPT permittivity and Born charges with their ground state (16 atoms, 64 k-points, further k-points of its own for the field's response): 68 s on 16 vCPUs (AMD EPYC).", "The learned potential PET-OMAD, relaxation, and quasi-harmonic phonons in supercells (16-atom unit cell): 2.6 min on 4 vCPUs (AMD EPYC).", "Our DFT code, r²SCAN single point with band energies, 7 runs (16 atoms, 24 k-points, bands at 39 k-points): 11 to 15 s each on 16 vCPUs (AMD EPYC), summing to 85 s.", "Our DFT code, r²SCAN single point with band energies, 3 runs (16 atoms, 24 k-points): from 28 s (bands at 12 k-points) to 42 s (bands at 22 k-points) on 4 vCPUs (AMD EPYC), summing to 1.7 min.", "The learned potential PET-MAD, relaxation, and quasi-harmonic phonons in supercells (16-atom unit cell): 3.3 min on 4 vCPUs (AMD EPYC).", "The learned potential PET-OMat, relaxation, and quasi-harmonic phonons in supercells (16-atom unit cell): 3.1 min on 4 vCPUs (AMD EPYC)."]}}